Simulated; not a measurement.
{"formula": "MnRhAs", "space_group": "Pnma", "property": "relaxed structure and formation energy", "method": {"name": "r²SCAN", "program": "dft", "known_error": "On magnetic metals in our tests, it missed measured formation enthalpies by 0.08 eV per atom and volumes by 2% on average. Its competing phases and elements may have used any of our builds. Put on one zero, their energies agreed within 0.13 meV per atom in nine of ten, but about one magnetic run in fifty ended in another state."}, "notes": ["A learned potential took the relaxation's first steps, and DFT finished it. No distortion of lower symmetry was looked for, except any that an order of spins or orbitals brings, so the crystal may be unstable against one.", "The hull is built from a list of measured and predicted phases of these elements, in the same method. Most of those were relaxed by a learned potential and then loosely by DFT, which in a few left the potential's cell as it was.", "In our tests the cohesive energies of 22 transition metals missed by 0.4 eV per atom on average, and a compound carries its elements' errors in proportion.", "The states at the Fermi level are averaged over about 0.1 eV.", "r²SCAN can give a metal moments that are too large, or that the real one lacks, and can choose the wrong order.", "r²SCAN's large moments on Mn made several metals' volumes over 5% too large in our tests."], "structure": {"cell": {"a": 6.344, "b": 3.894, "c": 7.323}, "sites": [["Mn", "4c", 0.0327, 0.25, 0.1735], ["Rh", "4c", 0.1524, 0.25, 0.5588], ["As", "4c", 0.2603, 0.25, 0.875]], "relaxed_in": "r²SCAN", "before_relaxation": {"source": "a calculated one from the Open Quantum Materials Database", "space_group": "Pnma", "cell": {"a": 6.288, "b": 3.797, "c": 7.44}, "sites": [["Mn", "4c", 0.0344, 0.25, 0.1729], ["Rh", "4c", 0.1482, 0.25, 0.5695], ["As", "4c", 0.2505, 0.25, 0.8794]]}}, "values": {"formation_energy_eV_per_atom": -0.509, "energy_above_hull_meV_per_atom": 9, "cohesive_energy_eV_per_atom": 4.36, "band_gap_eV": 0.0, "states_at_fermi_level_per_eV_per_atom": 0.65, "unenhanced_sommerfeld_coefficient_mJ_per_K2_per_mol_of_atoms": 1.54, "density_g_per_cm3": 8.55, "volume_Å3_per_atom": 15.08, "magnetic_order": "ferromagnetic", "kind_of_order_is_decided_in_this_method": true, "net_moment_μB_per_formula_unit": 3.77, "dimensions_of_bonding": 3, "is_polar": false, "nearest_neighbours_Å": {"Rh–As": 2.41, "Mn–As": 2.62}, "neighbours": {"Mn": "5 As (1 at 2.62, 2 at 2.72 and 2 at 2.77 Å), 6 Rh at 2.91 to 3.00 Å and 2 Mn at 3.23 Å", "Rh": "4 As (1 at 2.41, 2 at 2.43 and 1 at 2.53 Å), 2 Rh at 2.88 Å and 6 Mn at 2.91 to 3.00 Å [RhAs₄ tetrahedron, angles 95 to 118°]", "As": "4 Rh (1 at 2.41, 2 at 2.43 and 1 at 2.53 Å) and 5 Mn (1 at 2.62, 2 at 2.72 and 2 at 2.77 Å)"}, "lowest_mixture_of_other_formulas": [{"formula": "Mn4Rh2As3", "space_group": "Amm2", "share_of_atoms": 0.462, "formation_energy_eV_per_atom": -0.471, "structure_is_by_analogy": true}, {"formula": "Mn5Rh6As", "space_group": "Immm", "share_of_atoms": 0.308, "formation_energy_eV_per_atom": -0.487, "structure_is_by_analogy": true}, {"formula": "RhAs2", "space_group": "P2_1/c", "share_of_atoms": 0.231, "formation_energy_eV_per_atom": -0.568, "structure_is_from": "the Materials Project"}], "energy_above_that_mixture_meV_per_atom": -10}, "measured": ["Measured on MnAsRh (P-62m): volume 15.02 Å³/atom (diffraction)."], "notes_on_the_results": {"notes": ["Through its 5 As, Mn shares edges with 6 Mn and 6 Rh, and corners with 8 Mn (Mn–As–Mn 135 to 139°) and 8 Rh. Through its 4 As, Rh shares edges with 6 Mn and 2 Rh, and corners with 8 Mn and 8 Rh (Rh–As–Rh 106 to 127°).", "The formation energy is relative to antiferromagnetic δ-Mn (lower in r²SCAN than its usual form), fcc Rh and black As (not its usual form).", "The crystal lies 9 meV per atom above another structure of this formula, a measured one (COD 1008986) in space group P-62m. That structure has a formation energy of −0.518 eV per atom and 15.0 Å³ per atom, and is listed with 9 atoms in its primitive cell. On its own mesh of k-points, that structure's gap is zero in r²SCAN (a full calculation may find another magnetic order, and a gap that differs by about 1 eV)."]}, "run_times": {"relaxation_and_ground_state": ["The learned potential PET-OMat, first guess at the structure, which DFT may not use (12 atoms): 13 s on 4 vCPUs (AMD EPYC).", "r²SCAN single point (12 atoms, 48 k-points, spin-polarised): 18 s on 4 vCPUs (Intel Xeon).", "r²SCAN single point, 20 runs (spin-polarised): from 6 s (12 atoms, 256 k-points, light settings) to 47 s (24 atoms, 135 k-points, light settings) on 16 vCPUs, summing to 6.4 min.", "r²SCAN relaxation, 3 runs (spin-polarised, 7 steps): from 16 s (12 atoms, 224 k-points) to 2.1 min (24 atoms, 112 k-points) on 16 vCPUs, summing to 3.9 min.", "r²SCAN single point with band energies (12 atoms, 480 k-points, bands at 238 k-points, spin-polarised): 28 s on 16 vCPUs (AMD EPYC).", "Together these used 2.9 vCPU-hours."]}}